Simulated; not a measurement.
{"formula": "Dy2Pt9Ge3", "space_group": "C2/c", "property": "relaxed structure and formation energy", "method": {"name": "r²SCAN", "program": "our DFT code", "known_error": "On compounds of trivalent lanthanides with 4f in the core in our tests, it missed measured volumes by 1.5% and five formation enthalpies by 0.1 eV per atom on average. Its competing phases and elements may have used any of our builds. Put on one zero, their energies agreed within 0.13 meV per atom in nine of ten, but about one magnetic run in fifty ended in another state."}, "notes": ["A learned potential took the relaxation's first steps, and DFT finished it. No distortion of lower symmetry was looked for, except any that an order of spins or orbitals brings, so the crystal may be unstable against one.", "The values with spin–orbit coupling rest on a further run, with no atom moved. All the others leave it out. In our tests on six compounds, our DFT code and VASP differed by 0.01 eV per atom on average in the coupling's effect on the formation energy. The coupling's change in the states at the Fermi level is from a coarse mesh of k-points, which in our tests left it up to 0.06 per eV per atom off.", "The hull is built from a list of measured and predicted phases of these elements, in the same method. Most of those were relaxed by a learned potential and then loosely by DFT, which in a few left the potential's cell as it was.", "The states at the Fermi level are averaged over about 0.1 eV.", "A label such as Pt1 counts that element's sites, in the structure's order.", "The formation energy is relative to hcp Dy (taken without spin, though weak 5d moments would lower that metal by about 20 meV per atom in r²SCAN with 4f frozen), fcc Pt and diamond Ge.", "Our list of phases has no other structure of this formula, so none was compared.", "Dy is calculated as trivalent, with its 4f electrons held in the core, so their moment and levels are left out. Its PAW file is pslibrary's, regenerated with an added f projector that was set by agreement with VASP.", "Holding 4f in the core leaves false steps in formation energy from one lanthanide to the next. The energy above the hull mostly cancels these steps. A frozen 4f shell overstates the lanthanides' contraction.", "Its values with spin–orbit coupling are our DFT code's without it, plus the changes that VASP finds in r²SCAN, since our DFT code can't add it with our PAW files that hold 4f electrons in the core."], "structure": {"cell": {"a": 13.406, "b": 7.776, "c": 10.052, "beta": 116.72}, "sites": [["Dy", "8f", 0.1688, 0.0851, 0.2515], ["Pt", "4e", 0, 0.3654, 0.25], ["Pt", "8f", 0.0598, 0.0832, 0.9248], ["Pt", "8f", 0.1058, 0.307, 0.7423], ["Pt", "8f", 0.1138, 0.4112, 0.0792], ["Pt", "8f", 0.2227, 0.4186, 0.4208], ["Ge", "4c", 0.25, 0.25, 0], ["Ge", "8f", 0.0899, 0.2286, 0.4974]], "relaxed_in": "r²SCAN", "before_relaxation": {"source": "a calculated one from the Materials Project", "space_group": "C2/c", "cell": {"a": 13.415, "b": 7.782, "c": 10.063, "beta": 116.77}, "sites": [["Dy", "8f", 0.1688, 0.0851, 0.2512], ["Pt", "4e", 0, 0.3656, 0.25], ["Pt", "8f", 0.0598, 0.0835, 0.9243], ["Pt", "8f", 0.1057, 0.3074, 0.7421], ["Pt", "8f", 0.1137, 0.4107, 0.0796], ["Pt", "8f", 0.2226, 0.4189, 0.4214], ["Ge", "4c", 0.25, 0.25, 0], ["Ge", "8f", 0.0898, 0.2281, 0.4972]]}}, "values": {"formation_energy_eV_per_atom": -0.844, "energy_above_hull_meV_per_atom": 12, "band_gap_eV": 0.0, "states_at_fermi_level_per_eV_per_atom": 0.33, "unenhanced_sommerfeld_coefficient_mJ_per_K2_per_mol_of_atoms": 0.79, "density_g_per_cm3": 16.31, "volume_Å3_per_atom": 16.71, "magnetic_order_without_4f_moments": "none", "formation_energy_with_spin_orbit_eV_per_atom": -0.807, "band_gap_with_spin_orbit_eV": 0.0, "states_at_fermi_level_with_spin_orbit_per_eV_per_atom": 0.35, "dimensions_of_bonding": 3, "is_polar": false, "nearest_neighbours_Å": {"Pt–Ge": 2.45, "Dy–Pt": 2.93}, "neighbours": {"Dy": "11 Pt at 2.93 to 3.15 Å and 6 Ge at 3.29 to 3.43 Å", "Pt1 and Pt3": "2 Ge at 2.45 to 2.48 Å, 6 Pt at 2.72 to 2.93 Å and 2 Dy at 3.11 to 3.15 Å", "Pt2 and Pt5": "3 Ge at 2.51 to 2.71 Å, 6 Pt at 2.72 to 3.14 Å and 3 Dy at 2.93 to 3.06 Å", "Pt4": "3 Ge (1 at 2.62, 1 at 2.86 and 1 at 2.90 Å), 6 Pt at 2.77 to 3.07 Å and 2 Dy at 2.96 and 2.97 Å", "Ge1": "8 Pt at 2.48 to 2.67 Å", "Ge2": "8 Pt at 2.45 to 2.90 Å and 4 Dy at 3.29 to 3.42 Å"}, "lowest_mixture_of_other_formulas": [{"formula": "Dy2Pt6Ge", "space_group": "R-3m", "share_of_atoms": 0.514, "formation_energy_eV_per_atom": -1.077, "structure_is_by_analogy": true}, {"formula": "DyPt7Ge2", "space_group": "I4/mmm", "share_of_atoms": 0.286, "formation_energy_eV_per_atom": -0.729, "structure_is_from": "Alexandria"}, {"formula": "PtGe", "space_group": "Pnma", "share_of_atoms": 0.2, "formation_energy_eV_per_atom": -0.471, "structure_is_from": "the Materials Project"}], "energy_above_that_mixture_meV_per_atom": 12}, "notes_on_the_results": {"notes": ["The relaxed crystal is itself among the listed phases, one from the Materials Project, and the Materials Project or the COD lists a sample in its space group.", "No lower state came from starting with parallel spins."]}, "run_times": {"relaxation_and_ground_state": ["The learned potential PET-OMat, first guess at the structure, which DFT may not use (28 atoms): 9 s on 4 vCPUs (AMD EPYC).", "Our DFT code, r²SCAN single point, 5 runs (28 atoms): from 18 s (72 k-points, light settings) to 46 s (192 k-points) on 16 vCPUs (Intel Xeon), summing to 2.8 min.", "Our DFT code, r²SCAN relaxation (28 atoms, 80 k-points, 6 steps): 43 s on 16 vCPUs (Intel Xeon).", "Our DFT code, r²SCAN single point with band energies (28 atoms, 100 k-points, bands at 168 k-points): 40 s on 16 vCPUs (AMD EPYC)."]}}